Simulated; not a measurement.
{"formula": "Ni4GaP", "space_group": "Pmc2_1", "property": "optical response and colour of a metal", "method": {"name": "r²SCAN", "program": "dft", "known_error": "In our tests on 21 metals, its reflectance near 633 nm missed the measured one by 4 percentage points in the median, but by 19 to 28 in copper, TiN and AuAl₂, and in an earlier test by 38 in VN."}, "notes": ["The spectrum is that of independent particles, without local fields or spin–orbit coupling. The free electrons' damping isn't calculated, but taken as 0.1 eV. The transitions between bands are smeared by 0.1 eV, and their lifetimes, which would smooth peaks and dips, are left out.", "A reflectance is a flat surface's at normal incidence, and the colour is that of its mirror reflection in daylight. They and ε are means over polarisations. The film is free-standing and has that mean ε, and the sunlight is AM1.5G. The sphere is far smaller than the wavelength, and a value for a range is a mean over photon energy.", "The lowest plasmon is taken as the first energy at which ε₁ rises through zero with an ε₂ under 2, or under 5 if that zero is sharp. The strongest peak of energy loss can lie far higher. Over 8 eV ε₁ often grazes zero, so the plasmon can be many eV wide, and another zero could have counted. Its energy hasn't been tested against measurement."], "structure": {"cell": {"a": 3.455, "b": 6.873, "c": 5.753}, "sites": [["Ni", "2a", 0, 0.0821, 0], ["Ni", "2a", 0, 0.2912, 0.3815], ["Ni", "2b", 0.5, 0.1687, 0.6602], ["Ni", "2b", 0.5, 0.4074, 0.08], ["Ga", "2a", 0, 0.3841, 0.7799], ["P", "2b", 0.5, 0.1234, 0.2767]], "relaxed_in": "r²SCAN", "starting_structure": "a calculated one, made by putting other elements into a structure from the Materials Project or the Crystallography Open Database and relaxing it with the learned potential PET-OMat"}, "values": {"unscreened_plasma_energy_of_free_electrons_eV": 3.18, "least_unscreened_plasma_energy_over_polarisations_eV": 2.43, "polarisation_of_plasmon_and_onset": "along c", "lowest_plasmon_eV": 19.43, "interband_onset_eV": null, "reflectance_percent": {"450 nm": 53, "550 nm": 53, "633 nm": 54, "650 nm": 54}, "permittivity_at_633_nm": {"ε1": 1.6, "ε2": 22}, "interband_ε2": {"0.5 eV": 40, "0.75 eV": 39, "1 eV": 41, "1.25 eV": 35, "1.5 eV": 26, "2 eV": 22, "3 eV": 11, "5 eV": 8.8}, "colour_CIELAB": {"L*": 78, "a*": -1, "b*": 1, "C*": 2}, "sunlight_absorbed_by_an_opaque_piece_percent": 43, "daylight_through_a_10_nm_film_percent": 22, "width_of_hyperbolic_range_eV": 0.0, "absorption_of_a_small_sphere_in_water_um2_per_um3": {"400 to 700 nm": 16, "700 to 1350 nm": 4.8}, "mean_interband_ε2_from_800_to_2500_nm": 37}, "ground_state": {"method": "r²SCAN", "program": "dft", "energy_above_hull_meV_per_atom": 53, "magnetic_order": "none"}, "notes_on_the_results": {"notes": ["The free electrons' plasma energy is 3.18 eV (3.3 along a, 2.4 along b and 3.7 along c). The plasmon is given for light polarised along c, where the crystal conducts best. That polarisation's ε₁ first rises through zero at 0.64 eV, but with an ε₂ of 39 that is too damped to count as a plasmon. The lowest zero that is sharp, or has little loss, is the plasmon at 19.43 eV.", "For light polarised along c, the ε₂ of the transitions between bands is already over 1 at 0.3 eV, the lowest energy that is looked at, so no onset is given. A clear window, in which it stays under 1 just above the plasmon, is looked for only where the plasmon lies under 5 eV.", "At 633 nm, depending on the polarisation, it reflects 55% along a, 57% along b and 50% along c, a contrast of 7 points.", "The absorption of a small sphere of it in water has no strong, clear peak between 0.5 and 5 eV, but rises to 55 μm² per μm³ by 5 eV. The sphere's plasmon needs ε₁ near −3.5 and a small ε₂.", "From 4.55 eV to 5.38 eV, ε₁ is negative for one polarisation and positive for another, and that is the widest of several such stretches. But to count as hyperbolic it has to be larger in size than ε₂ in both, and no such range is 0.05 eV wide. Within that stretch it comes nearest at 4.85 eV, where ε is −0.63 + 8.8i along a, −1.1 + 10i along b and 1.1 + 9.8i along c."]}, "run_times": {"this_property": ["r²SCAN single point with independent-particle optics (12 atoms, 420 k-points, 210-point k-mesh for the optics, 177 bands, k·p interpolation between the k-points): 3.1 min on 4 vCPUs (Intel Xeon)."]}}